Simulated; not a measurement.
{"formula": "RbBa4Sb3O", "space_group": "I4/mcm", "property": "Seebeck coefficient against doping and temperature", "of": {"carriers": "electrons"}, "method": {"name": "Boltzmann equation at a constant relaxation time, on r²SCAN's bands with spin–orbit coupling and without rVV10", "program": "The DFT code and BoltzTraP2 26.3.1", "known_error": "In our only tests with gaps over 1 eV in r²SCAN, on three oxides and TiCoSb, whose gaps reach 2.2 eV, it fell short of all 14 measured coefficients, typically by a third. Our checks add no k-points between the lines that a note describes, so a value can occasionally be off by several times what they show, above all where many bands cross near an edge, as in a supercell."}, "notes": ["Each mass is that of one parabolic band with as many electrons and the same conductivity or Seebeck coefficient. Those are of the electrons alone, and count the undoped crystal's own among them.", "The values without an axis are for grains of all orientations side by side.", "While one sign of carrier conducts, the coefficient depends on how the relaxation time changes with energy, and not on its length. The second set of values has scattering in proportion to the density of states, which in doped crystals missed measurements by more, nearly always falling short, and sometimes had the wrong sign.", "The highest power factor is sought among the dopings of 10¹⁷ to 10²¹ per cm³ that give the coefficient the carriers' own sign, and leave the Fermi level within 0.5 eV of the gap.", "Doping only moves the Fermi level in the static crystal's bands, which is crude at 10²¹ per cm³. Phonon drag and polarons are left out, and whether the crystal can be so doped or so heated isn't calculated.", "The remaining notes are on the crystal's structure and ground state.", "Without spin–orbit coupling, a narrow gap in r²SCAN+rVV10 of a compound of Sb, Te, Hg or Tl can be too wide as well as too narrow."], "caution": "Some of these results are doubtful; see the notes after them.", "values": {"net_doping_per_cm3": [1e+18, 1e+19, 1e+20, 1e+21], "seebeck_coefficient_microvolt_per_K": {"300 K": [-709, -511, -312, -107], "600 K": [-744, -545, -346, -138], "900 K": [-638, -558, -360, -153]}, "seebeck_coefficient_with_scattering_by_density_of_states_microvolt_per_K": {"300 K": [-724, -526, -331, -138], "600 K": [-772, -573, -374, -166], "900 K": [-617, -582, -385, -176]}, "seebeck_coefficient_by_axis_microvolt_per_K": {"a": {"300 K": [-711, -512, -314, -107], "600 K": [-744, -546, -346, -139], "900 K": [-640, -558, -361, -153]}, "c": {"300 K": [-683, -485, -287, -95], "600 K": [-732, -534, -335, -133], "900 K": [-606, -552, -356, -152]}}, "conductivity_over_relaxation_time_1e18_per_ohm_m_s": {"300 K": [0.029, 0.29, 2.9, 28], "600 K": [0.027, 0.27, 2.7, 26], "900 K": [0.032, 0.25, 2.5, 24]}, "conductivity_over_relaxation_time_by_axis_1e18_per_ohm_m_s": {"a": {"300 K": [0.041, 0.41, 4.1, 40], "600 K": [0.039, 0.39, 3.9, 37], "900 K": [0.046, 0.37, 3.6, 35]}, "c": {"300 K": [0.0041, 0.041, 0.4, 3.2], "600 K": [0.0033, 0.033, 0.32, 2.9], "900 K": [0.0038, 0.03, 0.29, 2.7]}}, "undoped_seebeck_coefficient_microvolt_per_K": {"600 K": -313, "900 K": -304}, "undoped_seebeck_coefficient_with_scattering_by_density_of_states_microvolt_per_K": {"600 K": 92, "900 K": -187}, "undoped_seebeck_coefficient_by_axis_microvolt_per_K": {"a": {"600 K": -324, "900 K": -308}, "c": {"600 K": null, "900 K": -212}}, "undoped_conductivity_over_relaxation_time_1e18_per_ohm_m_s": {"600 K": 0.00026, "900 K": 0.017}, "undoped_conductivity_over_relaxation_time_by_axis_1e18_per_ohm_m_s": {"a": {"600 K": 0.00037, "900 K": 0.024}, "c": {"600 K": 3.8e-05, "900 K": 0.0022}}, "undoped_carriers_of_each_sign_per_cm3": {"600 K": 6000000000000000.0, "900 K": 4.5e+17}, "fermi_level_above_the_conduction_band_bottom_eV": {"300 K": [-0.15, -0.09, -0.03, 0.05], "600 K": [-0.35, -0.23, -0.11, 0.04], "900 K": [-0.54, -0.37, -0.19, 0.02]}, "conductivity_mass_in_electron_masses": {"300 K": [0.97, 0.97, 0.98, 1.0], "600 K": [1.0, 1.0, 1.0, 1.1], "900 K": [1.1, 1.1, 1.1, 1.2]}, "seebeck_mass_in_electron_masses": {"300 K": [5.3, 5.3, 5.2, 3.9], "600 K": [3.5, 3.5, 3.4, 2.7], "900 K": [2.6, 2.6, 2.5, 2.1]}, "highest_power_factor_over_relaxation_time_1e10_W_per_m_K2_s": {"300 K": 41, "600 K": 55, "900 K": 60}, "doping_at_that_power_factor_per_cm3": {"300 K": 4e+20, "600 K": 6e+20, "900 K": 7e+20}, "seebeck_coefficient_at_that_power_factor_microvolt_per_K": {"300 K": -181, "600 K": -189, "900 K": -193}, "gap_of_these_bands_eV": 1.16}, "structure": {"cell": {"a": 8.954, "c": 16.461}, "sites": [["Rb", "4c", 0, 0, 0], ["Ba", "16l", 0.1577, 0.6577, 0.1549], ["Sb", "4a", 0, 0, 0.25], ["Sb", "8h", 0.3863, 0.8863, 0], ["O", "4b", 0, 0.5, 0.25]], "relaxed_in": "r²SCAN+rVV10", "starting_structure": "a calculated one from the Materials Project"}, "ground_state": {"method": "r²SCAN+rVV10", "program": "dft", "energy_above_hull_meV_per_atom": 0, "magnetic_order": "none"}, "notes_on_the_results": {"notes": ["The undoped crystal's own electrons and holes change the coefficient by 10 μV/K or more up to 10¹⁸ per cm³ at 900 K, and the second set's often at heavier doping and lower temperature too. Those values hang on the gap, and on giving electrons and holes the same relaxation time. r²SCAN usually makes a gap too narrow. HSE06 gives these bands a gap of 1.51 eV.", "The bands have a gap of 1.16 eV, against a gap of 1.19 eV without spin–orbit coupling.", "Within 0.3 eV of their bottom, the conduction bands have minima at a point near k = (0.29, 0.29, 0) (4 valleys) and at the zone-boundary point k = (0.5, 0, 0.5) (2 valleys, 0.03 eV higher). Here k is in the reciprocal axes of the conventional cell. Valleys with a barrier of under 15 meV between them count as one. Where two bands cross, the interpolation can make the crossing look like a valley.", "The sums count the calculated bands' states within 1.2 eV of the band edges, with BoltzTraP2's limit on the Fermi function's argument (fd._FD_XMAX) set to 60. For the second set, our script finds the mean squared velocity at each energy in bins of 0.005 meV, on up to eight randomly shifted k-meshes.", "BoltzTraP2 interpolated the bands from 374 k-points that symmetry leaves distinct, and misses further points near the edges by about 1 meV. The crystal's lattice planes lie up to 8.2 Å apart, so each k-point near a band edge was put on a line of 12 across the zone, at right angles to those planes. As a check, the sums were repeated with lines of half as many, and with a Fourier series that is smoother from one line to the next, each time with other random shifts. That changes the given tables of Seebeck coefficients and conductivities by 3% or less, with a coefficient's size taken as at least 86 μV/K and at most 500. Any that it changes by over 5%, or doesn't give, is null, as is an axis's coefficient wherever its conductivity is. So is any mass or power factor that rests on one, or itself changes by over 10%, or whose best doping isn't settled.", "The undoped values hang on the gap, and the coefficient above all on the assumption that electrons and holes have the same relaxation time. At 600 K the two sets disagree even in its sign, so the bands alone don't settle it. At 600 K they hold only for a perfect crystal, since a real one's defects can outnumber so few carriers. At 300 K so few carriers cross the gap that they aren't given."]}, "run_times": {"this_property": ["r²SCAN single point, 2 runs (18 atoms): 13 s (16 k-points) and 26 s (75 k-points) on 4 vCPUs (AMD EPYC).", "r²SCAN single point with band energies, 3 runs (18 atoms, 16 k-points): from 14 s (bands at 32 k-points) to 19 s (bands at 33 k-points) on 16 vCPUs (AMD EPYC), summing to 49 s.", "r²SCAN+SOC single point with band energies, 4 runs (18 atoms, 16 k-points): from 26 s (bands at 12 k-points) to 2.3 min (bands at 115 k-points) on 16 vCPUs (Intel Xeon), summing to 6.8 min.", "r²SCAN+SOC single point with band energies (18 atoms, 16 k-points, bands at 84 k-points): 1.8 min on 16 vCPUs (Intel Xeon).", "BoltzTraP2, band interpolation and Boltzmann transport, 3 runs (18 atoms, 19 bands): from 9 s (352 irreducible k-points) to 12 s (374 irreducible k-points) on 4 vCPUs (AMD EPYC), summing to 31 s.", "BoltzTraP2, band interpolation and search for valleys (18 atoms, 19 bands, 296 irreducible k-points): 3 s on 4 vCPUs (AMD EPYC).", "Together these used 2.6 vCPU-hours."]}}